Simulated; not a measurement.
{"material": "amorphous Ca₃₆Al₃₃Si₃₁ oxide", "nominal_atomic_percent": {"Al": 13.33, "Ca": 14.55, "O": 59.6, "Si": 12.53}, "how_its_cells_were_made": "The learned potential PET-MAD-S 1.6 cooled 6 melts of about 103 atoms (starting temperature 3900 to 4100 K) at 86 to 91 K/ps, with its pressure corrected to DFT's, to 45% of their starting temperature, and then to 300 K in a few ps. VASP, in r²SCAN+rVV10 without spin, then relaxed each glass's atoms and volume at 0 K. Springs kept the hot anions from pairing. So fast a quench leaves more disorder than a real glass has, and the composition may really crystallise or unmix.", "cell": "Number 1 of 6. One cell's values scatter about the glass's.", "atoms_in_the_cell": {"Al": 14, "Ca": 15, "O": 62, "Si": 13}, "structure": {"method": "A learned potential's quench, last relaxed in r²SCAN+rVV10 by our DFT code.", "cubic_cell_side_angstrom": 11.069, "positions_angstrom": {"Al": [[10.18, 4.4, 4.67], [5.96, 2.02, 1.62], [2.79, 4.87, 0.6], [5.14, 8.94, 5.01], [5.29, 6.03, 3.18], [11.04, 5.22, 2.05], [9.23, 2.77, 0.95], [7.85, 6.11, 8.22], [2.87, 2.82, 5.85], [9.4, 3.4, 8.83], [10.6, 6.44, 6.88], [9.26, 9.19, 0.24], [6.92, 8.84, 9.64], [9.08, 9.45, 2.8]], "Ca": [[7.65, 4.38, 3.04], [2.95, 8.48, 7.92], [7.97, 6.27, 0.3], [7.08, 3.21, 5.97], [9.82, 1.14, 4.81], [2.06, 0.02, 5.14], [8.51, 0.47, 8.6], [3.0, 10.36, 10.78], [6.78, 3.41, 9.96], [5.99, 9.0, 1.79], [1.36, 7.76, 1.03], [0.6, 1.67, 10.29], [4.06, 4.99, 8.11], [8.28, 8.79, 6.27], [2.19, 5.98, 4.7]], "O": [[9.19, 5.82, 4.24], [10.39, 1.65, 1.6], [8.06, 10.01, 10.36], [5.31, 3.1, 2.82], [4.57, 9.61, 6.56], [6.26, 7.75, 5.8], [9.34, 2.45, 10.3], [3.59, 9.67, 4.25], [7.77, 7.4, 9.34], [8.5, 10.99, 3.34], [6.13, 0.4, 2.28], [0.07, 3.28, 8.46], [3.0, 2.66, 4.15], [1.54, 8.67, 9.8], [4.79, 7.73, 3.48], [8.91, 6.71, 6.97], [1.18, 5.48, 0.84], [2.8, 1.39, 9.99], [3.78, 5.12, 3.34], [2.97, 3.42, 1.59], [2.11, 7.66, 3.19], [4.06, 6.96, 9.12], [6.45, 9.8, 4.22], [2.19, 4.16, 6.84], [5.09, 2.19, 0.11], [9.55, 4.45, 1.47], [0.49, 4.6, 3.62], [5.91, 5.43, 10.25], [4.48, 10.03, 9.09], [3.59, 9.17, 1.57], [6.85, 9.66, 8.03], [5.76, 8.09, 10.82], [9.65, 10.74, 6.58], [10.82, 0.32, 8.8], [4.08, 6.35, 6.17], [10.31, 8.93, 8.23], [8.16, 2.6, 7.89], [3.81, 6.33, 0.62], [8.98, 3.2, 4.6], [0.42, 0.15, 3.53], [0.16, 7.05, 5.32], [8.58, 4.88, 9.26], [0.82, 2.29, 5.94], [6.11, 5.37, 4.67], [10.69, 6.95, 2.5], [7.5, 2.75, 1.24], [10.73, 4.68, 6.37], [1.33, 0.15, 0.88], [8.23, 8.52, 1.55], [6.41, 5.49, 7.29], [4.72, 3.17, 6.33], [10.25, 10.01, 1.54], [10.31, 7.91, 10.66], [9.4, 8.51, 4.21], [6.88, 1.36, 4.79], [5.75, 0.78, 7.47], [1.26, 9.99, 6.9], [3.16, 4.03, 10.16], [6.55, 6.03, 2.02], [4.74, 2.72, 8.79], [3.19, 1.34, 6.83], [0.48, 6.73, 8.33]], "Si": [[0.16, 0.29, 1.94], [4.88, 6.68, 10.48], [0.67, 3.51, 6.99], [10.17, 7.1, 4.04], [6.92, 0.21, 3.73], [0.14, 8.04, 9.27], [3.83, 2.55, 10.2], [4.6, 1.92, 7.36], [5.36, 10.28, 7.79], [5.7, 6.25, 5.99], [3.38, 8.6, 3.05], [10.91, 10.34, 7.57], [3.75, 3.51, 2.99]]}}, "density": {"method": "The volume that VASP's r²SCAN+rVV10 gave after the learned potential's quench.", "known_error": "It was 4% from the measured density (root mean square) in 45 oxide glasses and dense films.", "g_per_cm3": 2.86}, "thermal_conductivity": {"method": "Calculated by the harmonic theory of Allen and Feldman, in r²SCAN+rVV10 without spin, by our plane-wave PAW DFT code. That relaxed the cell's atoms again at its volume, to 0.003 eV/Å, and found its force constants by perturbation theory, at 500 eV and Γ. They were interpolated to 4×4×4 wavevectors, with the long-ranged forces of the Born charges. A mode's diffusivity sums its couplings to the others by the heat flux, and we gave that sum's delta function a Gaussian's standard deviation of 1.2 meV, which is four spacings of the lower half of the modes. The modes have Bose–Einstein statistics, and the structure is frozen at every temperature. Anharmonicity, the long free paths of sound waves, any electrons' heat and a film's interfaces are left out.", "known_error": "It usually reads low, and it failed its check on films. For about 55 bulk oxide glasses at room temperature, it gave a median 0.8 of the measured value, and 0.65 to 1.1 for eight in ten. About a quarter of those were measured as diffusivities, which we multiplied by our own heat capacities. For 19 oxide and nitride films the median was 0.8 too, but that range was 0.5 to 1.6, and it predicted the changes between one laboratory's films no better than assuming none. In–Zn and In–Ga–Zn oxides read 0.45 to 0.75, and no oxide of Hf or Zr could be checked. Other temperatures are nearly unchecked, and the cold values can be much lower still, as Si₃N₄'s was at 100 K.", "at_300_k_w_per_m_k": 0.94, "along_x_y_and_z_at_300_k_w_per_m_k": [0.908, 0.899, 1.01], "by_temperature_w_per_m_k": {"100 K": 0.48, "150 K": 0.671, "200 K": 0.795, "250 K": 0.88, "300 K": 0.94, "400 K": 1.02, "500 K": 1.06, "600 K": 1.09}}, "dielectric_response": {"method": "Perturbation theory in r²SCAN+rVV10 by our DFT code, on a shifted 2×2×2 mesh, with the ions' part from the harmonic modes at Γ. One soft mode can dominate that part in a cell.", "known_error": "These weren't themselves checked against measurements. In 356 oxide cells both constants were a median 2% above those of a method in VASP, whose static constant erred by about 25% against measured oxides. That one was 1.6 to 1.8 times too high for five of nine films with much La or Zr, and only 0.4 to 0.6 of the four highest measured constants, those of Nb₂O₅, SrTa₂O₆, LaLuO₃ and a bismuth borate.", "electronic_dielectric_constant": 2.7, "static_dielectric_constant": 9.06, "mean_born_charges_e": {"Al": 2.6, "Ca": 2.38, "O": -1.79, "Si": 3.0}}, "run_times": ["r²SCAN+rVV10 relaxation, perturbation theory with a field and Allen–Feldman sums in our DFT code (104 atoms): 488 s on 16 vCPUs (AMD EPYC)."]}